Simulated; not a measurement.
{"formula": "YCuZn11", "space_group": "C2/m", "property": "relaxed structure and formation energy", "method": {"name": "r²SCAN", "program": "dft", "known_error": "On alloys and other crystals with few anions or none in our tests, it missed measured formation enthalpies by 0.05 eV per atom and volumes by 1.5% on average. Its competing phases and elements may have used any of our builds. Put on one zero, their energies agreed within 0.13 meV per atom in nine of ten, but about one magnetic run in fifty ended in another state."}, "notes": ["A learned potential took the relaxation's first steps, and DFT finished it. No distortion of lower symmetry was looked for, except any that an order of spins or orbitals brings, so the crystal may be unstable against one.", "The hull is built from a list of measured and predicted phases of these elements, in the same method. Most of those were relaxed by a learned potential and then loosely by DFT, which in a few left the potential's cell as it was.", "In our tests the cohesive energies of 22 transition metals missed by 0.4 eV per atom on average, and a compound carries its elements' errors in proportion.", "The states at the Fermi level are averaged over about 0.1 eV.", "A label such as Zn1 counts that element's sites, in the structure's order.", "The formation energy is relative to hcp Y (ferromagnetic in r²SCAN, unlike the real metal; the moments lower that metal by about 40 meV per Y atom), fcc Cu and hcp Zn.", "Our list of phases has no other structure of this formula, so none was compared."], "structure": {"cell": {"a": 5.046, "b": 12.368, "c": 6.683, "beta": 112.16}, "sites": [["Y", "2a", 0, 0, 0], ["Cu", "2d", 0, 0.5, 0.5], ["Zn", "2c", 0, 0, 0.5], ["Zn", "4e", 0.25, 0.25, 0], ["Zn", "8j", 0.1067, 0.3918, 0.2207], ["Zn", "8j", 0.1878, 0.1749, 0.3564]], "relaxed_in": "r²SCAN", "before_relaxation": {"source": "a calculated one from the Alexandria database", "space_group": "C2/m", "cell": {"a": 5.196, "b": 12.496, "c": 6.759, "beta": 112.42}, "sites": [["Y", "2a", 0, 0, 0], ["Cu", "2d", 0, 0.5, 0.5], ["Zn", "2c", 0, 0, 0.5], ["Zn", "4e", 0.25, 0.25, 0], ["Zn", "8j", 0.1053, 0.3921, 0.2197], ["Zn", "8j", 0.1874, 0.1748, 0.3559]]}}, "values": {"formation_energy_eV_per_atom": -0.227, "energy_above_hull_meV_per_atom": 9, "cohesive_energy_eV_per_atom": 2.09, "band_gap_eV": 0.0, "states_at_fermi_level_per_eV_per_atom": 0.23, "unenhanced_sommerfeld_coefficient_mJ_per_K2_per_mol_of_atoms": 0.55, "density_g_per_cm3": 7.49, "volume_Å3_per_atom": 14.86, "magnetic_order": "none", "dimensions_of_bonding": 3, "is_polar": false, "nearest_neighbours_Å": {"Cu–Zn": 2.51, "Zn–Zn": 2.52, "Y–Zn": 3.09}, "neighbours": {"Y": "18 Zn at 3.09 to 3.34 Å and 2 Cu at 3.34 Å", "Cu": "10 Zn (4 at 2.51, 2 at 2.52 and 4 at 2.63 Å) and 2 Y at 3.34 Å [icosahedron]", "Zn1": "2 Cu at 2.52 Å, 8 Zn (4 at 2.53 and 4 at 2.68 Å) and 2 Y at 3.34 Å [icosahedron]", "Zn2": "10 Zn at 2.52 to 2.73 Å and 2 Y at 3.34 Å [icosahedron]", "Zn3": "1 Cu at 2.51 Å, 9 Zn at 2.53 to 2.84 Å and 2 Y at 3.15 and 3.18 Å [distorted icosahedron]", "Zn4": "12 Zn at 2.57 to 3.16 Å, 1 Cu at 2.63 Å and 1 Y at 3.09 Å"}, "lowest_mixture_of_other_formulas": [{"formula": "Y2Zn17", "space_group": "R-3m", "share_of_atoms": 0.602, "formation_energy_eV_per_atom": -0.283, "structure_is_from": "the Materials Project"}, {"formula": "Cu17Zn35", "space_group": "P1", "share_of_atoms": 0.235, "formation_energy_eV_per_atom": -0.115, "structure_is_from": "the Materials Project"}, {"formula": "YZn11", "space_group": "I4_1/amd", "share_of_atoms": 0.163, "formation_energy_eV_per_atom": -0.232, "structure_is_by_analogy": true}], "energy_above_that_mixture_meV_per_atom": 9}, "notes_on_the_results": {"notes": ["The relaxed crystal is itself among the listed phases, one from Alexandria.", "No lower state came from starting with parallel spins."]}, "run_times": {"relaxation_and_ground_state": ["The learned potential PET-MAD, first guess at the structure, which DFT may not use (13 atoms): 9 s on 4 vCPUs (Intel Xeon).", "r²SCAN single point, 2 runs (13 atoms): 19 s (192 k-points, light settings) and 21 s (48 k-points, spin-polarised) on 4 vCPUs (AMD EPYC).", "r²SCAN single point, 3 runs (13 atoms): from 11 s (192 k-points, spin-polarised, light settings) to 16 s (480 k-points) on 16 vCPUs (AMD EPYC), summing to 38 s.", "r²SCAN relaxation, 2 runs (13 atoms, 5 steps): 16 s (240 k-points) and 27 s (480 k-points) on 16 vCPUs (AMD EPYC).", "r²SCAN single point with band energies (13 atoms, 240 k-points, bands at 338 k-points): 21 s on 16 vCPUs (AMD EPYC).", "Together these used 30 vCPU-minutes."]}}